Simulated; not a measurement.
{"formula": "K2Pu3O8(SeO3)2", "space_group": "P-1", "property": "electric field gradients and quadrupole couplings", "method": {"name": "r²SCAN+U (U = 1 eV on Pu)", "program": "dft", "known_error": "In our tests on 74 crystals, none a known magnet or with a U, 83 quadrupole couplings lay typically 10% from the measured ones, but small ones can be far off, and in four salts with nearly degenerate d orbitals Fe's Mössbauer splittings were mostly 1.6 to 3 times too large."}, "notes": ["The gradients are for atoms at rest. Vzz is the tensor's principal value of largest size. A coupling is the size of eQVzz/h, for the isotope's tabulated quadrupole moment Q (Stone, IAEA, INDC(NDS)-0833, 2021). A site's number counts its element's sites in the structure's order.", "Spin–orbit coupling is left out, which can move the gradients at and beside Pu. In our tests it moved some heavy elements' by next to nothing, and Bi's in Bi₂Se₃ by over half.", "The gradients are those of the magnetic state, whose order, uneven filling of the orbitals or slight distortion can give a site a gradient or an asymmetry that the structure's symmetry forbids. Where it makes a site's atoms differ, the largest is given. An NQR line leaves out the hyperfine field of that order, which would split it.", "The remaining notes are on the crystal's structure and ground state.", "r²SCAN+U can choose the wrong magnetic order, or give one to a crystal that really has none."], "caution": "Some of these results are doubtful; see the notes after them.", "structure": {"cell": {"a": 6.959, "b": 6.82, "c": 8.186, "alpha": 105.36, "beta": 101.18, "gamma": 101.89}, "sites": [["K", "2i", 0.2827, 0.6313, 0.1648], ["Pu", "1a", 0, 0, 0], ["Pu", "2i", 0.407, 0.8153, 0.7733], ["Se", "2i", 0.1549, 0.3128, 0.4386], ["O", "2i", 0.042, 0.7098, 0.734], ["O", "2i", 0.0655, 0.2209, 0.9255], ["O", "2i", 0.2854, 0.568, 0.483], ["O", "2i", 0.3118, 0.9626, 0.0151], ["O", "2i", 0.2748, 0.173, 0.308], ["O", "2i", 0.3796, 0.0226, 0.6878], ["O", "2i", 0.4295, 0.602, 0.8535]], "relaxed_in": "r²SCAN+U (U = 1 eV on Pu)", "starting_structure": "a guess, made by putting other elements into another crystal's structure, and relaxing or resizing it with learned potentials"}, "values": {"sites": {"K": {"Vzz_1e21_V_per_m2": -1.16, "asymmetry": 0.33, "Vzz_axis": "at 24° to its shortest bond (to O)", "isotope": "39K", "quadrupole_coupling_size_MHz": 1.69, "highest_NQR_line_MHz": 0.862}, "Pu1": {"Vzz_1e21_V_per_m2": null}, "Pu2": {"Vzz_1e21_V_per_m2": null}, "Se": {"Vzz_1e21_V_per_m2": -35.0, "asymmetry": 0.07}, "O1": {"Vzz_1e21_V_per_m2": 13.0, "asymmetry": 0.11, "isotope": "17O", "quadrupole_coupling_size_MHz": 8.06, "highest_NQR_line_MHz": 2.41}, "O2": {"Vzz_1e21_V_per_m2": 4.48, "asymmetry": 0.38, "isotope": "17O", "quadrupole_coupling_size_MHz": 2.78, "highest_NQR_line_MHz": 0.81}, "O3": {"Vzz_1e21_V_per_m2": 13.2, "asymmetry": 0.07, "isotope": "17O", "quadrupole_coupling_size_MHz": 8.14, "highest_NQR_line_MHz": 2.44}, "O4": {"Vzz_1e21_V_per_m2": -3.25, "asymmetry": 0.84, "isotope": "17O", "quadrupole_coupling_size_MHz": 2.01, "highest_NQR_line_MHz": 0.547}, "O5": {"Vzz_1e21_V_per_m2": 13.7, "asymmetry": 0.27, "isotope": "17O", "quadrupole_coupling_size_MHz": 8.51, "highest_NQR_line_MHz": 2.52}, "O6": {"Vzz_1e21_V_per_m2": 4.07, "asymmetry": 0.15, "isotope": "17O", "quadrupole_coupling_size_MHz": 2.52, "highest_NQR_line_MHz": 0.753}, "O7": {"Vzz_1e21_V_per_m2": 3.82, "asymmetry": 0.05, "isotope": "17O", "quadrupole_coupling_size_MHz": 2.37, "highest_NQR_line_MHz": 0.709}}}, "ground_state": {"method": "r²SCAN+U", "program": "dft", "energy_above_hull_meV_per_atom": 42, "magnetic_order": "ferromagnetic", "kind_of_order_is_decided_in_this_method": false}, "notes_on_the_results": {"notes": ["In 10²¹ V/m², Vzz comes out as +130 (asymmetry 0.83) at Pu1 and +142 (asymmetry 0.16) at Pu2. That isn't given as a value, since the f shell may be partly filled, and this calculation can't be relied on for which of its orbitals are filled.", "Where the asymmetry is near 1, Vzz's sign and axis say little.", "The remaining notes are on the crystal's structure and ground state.", "The crystal's relaxation moved far from the starting structure.", "The ground state's moments on plutonium are the spins alone, without the orbital moments that spin–orbit coupling brings. The real moments on plutonium, and their order, may be quite different, or they may vanish.", "The magnetic order is undecided, since the lowest states are too close to rank with confidence.", "The electrons with a U may settle in several states, and this is the lowest that a search found in this cell."]}, "run_times": {"this_property": ["r²SCAN+U single point with electric field gradients (21 atoms, 128 k-points, spin-polarised): 76 s on 16 vCPUs (AMD EPYC)."]}}